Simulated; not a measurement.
{"compound": "Fe(C14H8F6)", "formula": "C14H8F6Fe", "g_per_mol": 346.1, "ligands_with_charges_guessed_from_their_bond_lengths": {"C14H8F6": "FC1(F)C(F)(F)C(F)([c-]2cccc2)C1(F)[c-]1cccc1, bound by 10 C"}, "crystal": "The start is a measured structure (at 133 K, Max Roemer and Dieter Lentz, 2011, doi:10.1039/c1cc11812a; COD 7106549). As it's used here, it's in P2_1/c and is made of molecules, with 4 C14H8F6Fe in a primitive cell.", "method": "Plane-wave PAW DFT in VASP 6.6.1, at 520 eV, without spin–orbit coupling. rev-vdW-DF2 relaxed the crystal, with its cell and in its starting symmetry unless a mode at Γ proved clearly unstable, and the free molecule. r²SCAN-D4, r²SCAN+rVV10 and, in all but the dearest crystals, PBE0-D4 are single points on those structures. The compound is taken to stay this crystal and to evaporate whole: melting, other crystal forms, the loss of a ligand and decomposition weren't calculated, so a value doesn't show that it can be sublimed. Each molecule is in a cube that keeps it over 9 Å from its images, with a dipole correction. The crystal's k-mesh is 2×2×1 for its energies, in a primitive cell of 7.3×9.9×15.6 Å, and repeats over at least 10.5 Å for its relaxation. PBE0's exact exchange is cut off at 7 Å in both phases. No larger or smaller molecule was tried in the vapour. Every method shares rev-vdW-DF2's harmonic vibrations. The crystal has no thermal expansion or disorder, which overstates the entropy of sublimation and the pressure. The gas is ideal, with one conformer and any mirror image. Above its melting point the real pressure is the liquid's, which is lower. The vibrations come from finite differences, of 0.007 Å in the gas and 0.007 Å in the crystal, in a cell of 232 atoms at one k-point, with Phonopy and no dipole–dipole correction. Imaginary modes count as real, and none as under 8 cm⁻¹.", "known_errors": ["In a check against measurements, rev-vdW-DF2 met our marks for enthalpies and temperatures, but missed our mark for changes between like compounds. They're mostly halides, carbonyls, cyclopentadienyls and β-diketonates, with no amide or alkoxide. Some vibrations, single points and gases' shapes were redone after its first scores.", "On 69 measured crystals the enthalpy's mean error was 13% in rev-vdW-DF2, 13% in r²SCAN-D4, 19% in r²SCAN+rVV10 and 11% in PBE0-D4, with biases of +8%, +3%, +17% and +3%. Part of that is the measurements', as two of one compound differ by 13% on average, in the 39 that have several. In rev-vdW-DF2 the change between 92 like pairs was off by 14 kJ/mol (81% of its mean size), with the right sign in 40 of the 53 changes of 10 kJ/mol or more.", "On 29, the kelvins at which a measured pressure is reached were off by 8%, 12%, 8% and 12%, in that order of methods, and the pressures by a mean 1.0, 1.6, 1.0 and 1.7 powers of ten. For the 16 metal-organics, hypothetical packings included, log10 of the calculated pressure over the measured one averaged +1.2, +1.9, +0.1 and +2.4, and 9 M(acac)3's entropies of sublimation were 12 to 20% too high, which r²SCAN+rVV10's high enthalpies offset.", "Hypothetical packings were off by 24% in 25 enthalpies and 15% in 6 temperatures, in rev-vdW-DF2. The worst temperature, ZrBr4's, was off by -44%.", "A second DFT program, our DFT code, repeated 44 early crystals' static energies on the same structures. It differed by a mean 1.5% in r²SCAN+rVV10, but was always lower in rev-vdW-DF2: by 4 to 7% for compounds with carbon, and by up to 18% for halides.", "In small crystals, 680 eV (six tested) or finer grids (five) moved the static energies by 0.6% at most. Another 3 Å on the least vacuum and the mesh's least repeat (eleven) moved them by up to 0.3%, or 2% in SbI3. A larger cell for the vibrations moved six crystals' entropies by up to 1.6%, and their lowest optical modes by up to 7%, but in 39 whose first cell had forces of over 0.04 eV/Å it moved the entropy by up to 6%, and in 17 of those a low mode by 10 to 58%. ", "For a random 30 early molecules of over 35 atoms, a longer search of the gas's shapes, from another seed, gained at most 0.6 kJ/mol (0.3% of the static energy). "], "spin": {"net_unpaired_electrons": "0", "about": "No other spin of the crystal's own molecule was calculated."}, "sublimation": [{"change": "Fe(C14H8F6), crystal → Fe(C14H8F6), gas", "static_energy_kJ_per_mol": {"rev-vdW-DF2": 103.6, "r²SCAN-D4": 95.2, "r²SCAN+rVV10": 117.9, "PBE0-D4": 84.8, "range": "33.1 kJ/mol, 33% of their mean size"}, "enthalpy_at_298_K_kJ_per_mol": {"rev-vdW-DF2": 98.5, "r²SCAN-D4": 90.2, "r²SCAN+rVV10": 112.9, "PBE0-D4": 79.8, "range": "33.1 kJ/mol, 35% of their mean size"}, "entropy_at_298_K_and_1_bar_J_per_mol_K": 207, "zero_point_change_kJ_per_mol": -2.6}], "vapour_pressure_over_the_crystal": {"°C": [25, 50, 100, 150], "log10_Pa": {"r²SCAN-D4": [0.0, 1.3, 3.2, 4.7], "r²SCAN+rVV10": [-3.9, -2.4, 0.0, 1.9], "PBE0-D4": [1.9, 2.9, 4.7, 5.9]}, "K_at_which_it_is_133_Pa_(1_Torr)": {"rev-vdW-DF2": 376, "r²SCAN-D4": 344, "r²SCAN+rVV10": 432, "PBE0-D4": 304, "range": "128 K, 35% of their mean size"}}, "parts_of_the_first_static_energy_kJ_per_mol": {"parting_the_rigid_molecules_in_rev-vdW-DF2": 107.4, "their_relaxing_in_the_gas_in_rev-vdW-DF2": -3.8, "the_D4_term_of_r²SCAN-D4": 57.8, "the_D4_term_of_PBE0-D4": 93.3}, "in_rev-vdW-DF2": {"mean_bonds_Å": {"measured": {"Fe–C": 2.033}, "relaxed_crystal": {"Fe–C": 2.024}, "gas": {"Fe–C": 2.027}}, "crystal": {"density_g_per_cm3": 2.037, "short_contacts_between_molecules_Å": {"F···H": 2.39, "F···C": 3.11, "C···H": 2.85, "Fe···C": 4.15}, "lowest_optical_modes_at_Γ_cm-1": "24 27 28 29 30 30 34 42 45 46 47 51", "space_group": "P2_1/c", "hall_symbol": "-P 2ybc", "cell_Å_and_degrees": [7.323, 15.553, 12.164, 90.0, 125.475, 90.0], "fractional_sites": "Fe 0.9306 0.1446 0.3678; F 0.1702 0.4636 0.4659; F 0.0767 0.3737 0.5661; F 0.6478 0.3863 0.3503; F 0.7562 0.4688 0.2500; F 0.2393 0.3434 0.3465; F 0.8080 0.3402 0.1364; C 0.0524 0.3909 0.4481; C 0.8022 0.3951 0.3223; C 0.1003 0.3146 0.3829; C 0.8393 0.3161 0.2569; C 0.2319 0.0805 0.4636; C 0.1837 0.1029 0.5585; C 0.6570 0.0857 0.2011; C 0.6081 0.1103 0.2950; C 0.2293 0.1578 0.3981; C 0.1532 0.1940 0.5540; C 0.7258 0.1610 0.1661; C 0.6439 0.2011 0.3182; C 0.1780 0.2287 0.4531; C 0.7202 0.2328 0.2395; H 0.2617 0.0160 0.4427; H 0.1685 0.0584 0.6219; H 0.6439 0.0213 0.1620; H 0.5530 0.0677 0.3412; H 0.2547 0.1624 0.3186; H 0.1099 0.2292 0.6128; H 0.7785 0.1633 0.0990; H 0.6241 0.2382 0.3864"}, "gas": {"Fe(C14H8F6)": {"search": "The learned potential OrbMol-v2 relaxed 8 shaken starts, with any groups turned, and no other isomer tried. DFT relaxed the shape that it has in the crystal's start, and the potential's lowest. They ended within 0.3 kJ/mol.", "ligand_atoms_at_bonding_distance": "Fe has 10 C", "dipole_D": 4.74, "symmetry_within_0.3_Å": {"symmetry_number": 1, "is_chiral": true}, "lowest_modes_cm-1": "49 109 123 174 190 206 216 221 228 239 251 260", "structure_Å": "Fe -1.345 0.369 -1.118; F 1.660 -2.172 2.046; F -0.366 -1.296 2.122; F 0.830 1.049 2.724; F 2.790 0.261 2.064; F 2.083 -1.574 -0.468; F 2.289 1.113 -0.372; C 0.888 -1.162 1.581; C 1.457 0.283 1.787; C 0.927 -0.957 0.018; C 1.179 0.605 0.281; C -1.621 -0.907 -2.713; C -2.454 -1.305 -1.620; C -1.625 2.383 -1.465; C -2.297 1.984 -0.267; C -0.264 -0.880 -2.255; C -1.625 -1.533 -0.476; C -0.240 2.041 -1.337; C -1.333 1.399 0.619; C -0.259 -1.249 -0.857; C -0.053 1.419 -0.049; H -1.954 -0.665 -3.719; H -3.536 -1.415 -1.647; H -2.080 2.863 -2.328; H -3.357 2.105 -0.055; H 0.612 -0.598 -2.835; H -1.970 -1.818 0.512; H 0.538 2.187 -2.083; H -1.537 0.981 1.601"}}}, "run_times": ["r²SCAN single point on a molecule, to choose its spin, in VASP (29 atoms): 68 s on 16 vCPUs (Intel Xeon).", "rev-vdW-DF2 relaxation of a crystal and its cell in VASP (116 atoms): 1,694 s on 16 vCPUs (AMD EPYC).", "rev-vdW-DF2 force constants of a crystal by finite differences in VASP, 8 runs (232 atoms): 2,757 to 4,112 s each on 32 vCPUs (AMD EPYC, Intel Xeon).", "phonons and free energies from the force constants, in Phonopy (116 atoms): 5 s on 4 vCPUs (Intel Xeon).", "single points on a crystal, up to r²SCAN+rVV10, in VASP (116 atoms): 665 s on 16 vCPUs (Intel Xeon).", "single points on a crystal, up to PBE0, in VASP (116 atoms): 2,774 s on 32 vCPUs (Intel Xeon).", "rev-vdW-DF2 single point on a molecule in its crystal's shape, in VASP (29 atoms): 114 s on 16 vCPUs (Intel Xeon).", "a search of a molecule's shapes, with the learned potential OrbMol-v2 (29 atoms): 27 s on 8 vCPUs (Intel Xeon).", "rev-vdW-DF2 relaxation of a molecule in VASP, 2 runs (29 atoms): 821 to 1,720 s each on 16 vCPUs (AMD EPYC).", "rev-vdW-DF2 force constants of a molecule by finite differences in VASP, 3 runs (29 atoms): 2,390 to 2,445 s each on 16 vCPUs (AMD EPYC, Intel Xeon).", "single points on a molecule, up to r²SCAN+rVV10, in VASP (29 atoms): 375 s on 16 vCPUs (Intel Xeon).", "single points on a molecule, up to PBE0, in VASP (29 atoms): 278 s on 16 vCPUs (Intel Xeon)."]}